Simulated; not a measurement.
{"formula": "Y7IrSe5", "space_group": "Cmc2_1", "property": "Bader charges", "method": {"name": "r²SCAN+rVV10, with Bader's analysis of the density", "program": "our DFT code", "known_error": "In our tests on over 100 crystals, our DFT code's and VASP's mean charges of an element differed by 0.01 e in the median, and by about 0.3 e at most, in perchlorates, where our DFT code's match a calculation with all the electrons."}, "notes": ["Sites are numbered by element in the order of the structure's list, and are given only where an element's atoms differ by 0.05 e or more.", "A Bader charge is not an oxidation state: in a salt it's usually smaller, and in an alloy it also counts how the atoms share the space.", "Our own script averages the atoms' charges, and gives any maximum of the density on a bond between two like atoms of a non-metal or metalloid to those atoms.", "Electrons between the atoms, as in an electride, count as an atom's unless the density has a maximum there.", "The values leave out spin–orbit coupling."], "caution": "The crystal's structure or ground state is in some doubt; see the notes after the results.", "values": {"mean_charges_e": {"Y": 1.61, "Ir": -3.19, "Se": -1.62}, "charges_of_unlike_sites_e": {"Y1": 1.54, "Y2": 1.73, "Y3": 1.7, "Y4": 1.52, "Y5": 1.45, "Y6": 1.73, "Y7": 1.6, "Se1": -1.55, "Se2": -1.67, "Se3": -1.72, "Se4": -1.57, "Se5": -1.56}, "mean_basin_volumes_Å3": {"Y": 17.3, "Ir": 42.2, "Se": 31.3}}, "structure": {"cell": {"a": 3.947, "b": 13.377, "c": 24.246}, "sites": [["Y", "4a", 0, 0.0464, 0], ["Y", "4a", 0, 0.1294, 0.2821], ["Y", "4a", 0, 0.1479, 0.7096], ["Y", "4a", 0, 0.29, 0.0662], ["Y", "4a", 0, 0.3079, 0.9312], ["Y", "4a", 0, 0.3939, 0.374], ["Y", "4a", 0, 0.4226, 0.6377], ["Ir", "4a", 0, 0.3072, 0.4861], ["Se", "4a", 0, 0.0462, 0.3895], ["Se", "4a", 0, 0.0631, 0.6038], ["Se", "4a", 0, 0.2135, 0.1755], ["Se", "4a", 0, 0.2313, 0.8197], ["Se", "4a", 0, 0.4874, 0.2506]], "relaxed_in": "r²SCAN+rVV10", "starting_structure": "a calculated one from the Alexandria database"}, "ground_state": {"method": "r²SCAN+rVV10", "program": "our DFT code", "energy_above_hull_meV_per_atom": 17, "magnetic_order": "ferromagnetic", "kind_of_order_is_decided_in_this_method": false}, "notes_on_the_results": {"notes": ["The remaining notes are on the crystal's structure and ground state.", "The magnetic order is undecided, since a rougher run with opposed spins, which are slight within the atomic spheres, ended near or below parallel spins and wasn't followed up. DFT often gives a metal weak moments that the real one lacks, so this one's may not be real."]}, "run_times": {"this_property": ["Our DFT code, r²SCAN+rVV10 single point with Bader charges, 2 runs (26 atoms, 150 k-points, spin-polarised): 7.5 to 9.3 min each on 16 vCPUs (Intel Xeon)."]}}